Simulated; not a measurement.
{"formula": "K2TiF6", "space_group": "P-3m1", "property": "shifts of the vibrations at Γ with pressure", "method": {"name": "harmonic modes at Γ, from force constants by perturbation theory in r²SCAN, in cells with 2% less and more volume, with the shape and atoms relaxed", "program": "The DFT code, with our own scripts for the modes and their slopes", "known_error": "In our tests on 14 insulators without moments, half of 62 measured slopes, all under 10 cm⁻¹ per GPa, were met within 0.4, and nine in ten within 1.1."}, "notes": ["A Grüneisen parameter is −d ln ν/d ln V, and a slope is that times the frequency over the bulk modulus, both at zero pressure and 0 K.", "In our tests, two codes' Grüneisen parameters differed by up to 0.15 for lines above 170 cm⁻¹, and mostly by up to 0.4 for those from 90 to 150, and none under 90 was compared. For a line near 90 cm⁻¹ that pressure softens fast, they were −5.9 and −4.4.", "Polar modes are taken at their transverse frequencies.", "The remaining notes are on the crystal's structure and ground state.", "The gap of a halide in r²SCAN is typically 25 to 35% too narrow, by our tests."], "values": {"highest_mode_slope_cm-1_per_GPa": 6.0, "highest_mode_gruneisen_parameter": 0.34, "least_gruneisen_parameter_of_modes_from_50_cm-1": -0.08, "modes": [{"frequency_cm-1": 60, "symmetry": "A2g", "allowed_in": "neither Raman nor infrared", "gruneisen_parameter": 5.5, "slope_cm-1_per_GPa": 9.8, "kinetic_energy_and_motion": "F 100%; turns TiF₆ groups"}, {"frequency_cm-1": 85, "symmetry": "Eg", "allowed_in": "Raman", "gruneisen_parameter": 2.7, "slope_cm-1_per_GPa": 6.8, "kinetic_energy_and_motion": "F 98%; turns TiF₆ groups"}, {"frequency_cm-1": 105, "symmetry": "A2u", "allowed_in": "infrared", "gruneisen_parameter": 4.8, "slope_cm-1_per_GPa": 14.9, "kinetic_energy_and_motion": "K 67%, F 26%"}, {"frequency_cm-1": 106, "symmetry": "A1g", "allowed_in": "Raman", "gruneisen_parameter": 3.5, "slope_cm-1_per_GPa": 10.9, "kinetic_energy_and_motion": "K 100%"}, {"frequency_cm-1": 125, "symmetry": "Eu", "allowed_in": "infrared", "gruneisen_parameter": 3.3, "slope_cm-1_per_GPa": 12.1, "kinetic_energy_and_motion": "K 66%, F 30%"}, {"frequency_cm-1": 131, "symmetry": "Eg", "allowed_in": "Raman", "gruneisen_parameter": 2.5, "slope_cm-1_per_GPa": 9.9, "kinetic_energy_and_motion": "K 98%"}, {"frequency_cm-1": 178, "symmetry": "Eu", "allowed_in": "infrared", "gruneisen_parameter": 1.31, "slope_cm-1_per_GPa": 6.9, "kinetic_energy_and_motion": "F 99%; bends TiF₆ groups"}, {"frequency_cm-1": 184, "symmetry": "A1u", "allowed_in": "neither Raman nor infrared", "gruneisen_parameter": 1.22, "slope_cm-1_per_GPa": 6.7, "kinetic_energy_and_motion": "F 100%; bends TiF₆ groups"}, {"frequency_cm-1": 253, "symmetry": "A2u", "allowed_in": "infrared", "gruneisen_parameter": -0.08, "slope_cm-1_per_GPa": -0.6, "kinetic_energy_and_motion": "F 66%, Ti 34%; bends TiF₆ groups"}, {"frequency_cm-1": 286, "symmetry": "Eg", "allowed_in": "Raman", "gruneisen_parameter": 0.42, "slope_cm-1_per_GPa": 3.6, "kinetic_energy_and_motion": "F 100%; bends TiF₆ groups"}, {"frequency_cm-1": 295, "symmetry": "Eu", "allowed_in": "infrared", "gruneisen_parameter": 0.3, "slope_cm-1_per_GPa": 2.6, "kinetic_energy_and_motion": "F 70%, Ti 29%; bends TiF₆ groups"}, {"frequency_cm-1": 297, "symmetry": "A1g", "allowed_in": "Raman", "gruneisen_parameter": 0.54, "slope_cm-1_per_GPa": 4.8, "kinetic_energy_and_motion": "F 100%; bends TiF₆ groups"}, {"frequency_cm-1": 467, "symmetry": "Eg", "allowed_in": "Raman", "gruneisen_parameter": 0.42, "slope_cm-1_per_GPa": 5.8, "kinetic_energy_and_motion": "F 100%; stretches Ti–F antisymmetrically"}, {"frequency_cm-1": 556, "symmetry": "A2u", "allowed_in": "infrared", "gruneisen_parameter": 0.33, "slope_cm-1_per_GPa": 5.4, "kinetic_energy_and_motion": "F 61%, Ti 39%; stretches Ti–F antisymmetrically"}, {"frequency_cm-1": 570, "symmetry": "Eu", "allowed_in": "infrared", "gruneisen_parameter": 0.35, "slope_cm-1_per_GPa": 5.9, "kinetic_energy_and_motion": "F 53%, Ti 46%; stretches Ti–F antisymmetrically"}, {"frequency_cm-1": 605, "symmetry": "A1g", "allowed_in": "Raman", "gruneisen_parameter": 0.34, "slope_cm-1_per_GPa": 6.0, "kinetic_energy_and_motion": "F 100%; stretches Ti–F symmetrically"}], "bulk_modulus_GPa": 34, "percent_change_of_axes_for_1_percent_of_volume": {"a": 0.28, "c": 0.43}}, "structure": {"cell": {"a": 5.7, "c": 4.603}, "sites": [["K", "2d", "1/3", "2/3", 0.2998], ["Ti", "1a", 0, 0, 0], ["F", "6i", 0.1576, 0.8424, 0.7735]], "relaxed_in": "r²SCAN", "starting_structure": "a measured one from the Crystallography Open Database"}, "measured": ["The measured highest Raman-active phonon that isn't an LO mode is 614 cm⁻¹, at room temperature, by Raman spectroscopy (Parker et al., Inorganic Chemistry, 2022).", "A measured frequency includes anharmonicity, which a harmonic one leaves out, and a mode that the measurement doesn't see can lie higher."], "ground_state": {"method": "r²SCAN", "program": "dft", "energy_above_hull_meV_per_atom": 0, "magnetic_order": "none"}, "notes_on_the_results": {"notes": ["A separate calculation of its harmonic spectrum, by frozen waves, found no imaginary mode at its own wavevectors."]}, "run_times": {"this_property": ["r²SCAN relaxation in a fixed cell, 5 runs (9 atoms, 384 k-points): from 6 s (1 step) to 10 s (4 steps) on 16 vCPUs (AMD EPYC), summing to 38 s.", "r²SCAN DFPT Γ-point phonons with their ground state, 3 runs (9 atoms, 80 k-points): 9 to 18 s each on 16 vCPUs, summing to 37 s.", "Together these used 20 vCPU-minutes."]}}